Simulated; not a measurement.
{"formula": "CsBe2(BO3)F2", "space_group": "R32", "property": "effective masses", "method": {"name": "r²SCAN without spin–orbit coupling or phonons, as the bare bands' conductivity masses, averaged over each edge's carriers at 300 K", "program": "The DFT code and BoltzTraP2 26.3.1", "known_error": "We have no test on bands as narrow as its holes', whose masses depend strongly on the functional, and whose real carriers often hop as small polarons, while in our tests the electrons' masses of 12 semiconductors were 8% off HSE06's."}, "notes": ["A carrier's mass is the harmonic mean over directions.", "The distance to the next band is the least at one k-point, among the states within 0.1 eV of the edge.", "Values are capped at 50 mₑ. A heavier mass is only rough, and the interpolation's noise can make it far too light.", "Coordinates of k are in the reciprocal axes of the conventional cell.", "The remaining notes are on the crystal's structure and ground state.", "The gap in r²SCAN is typically 20 to 30% too narrow, by our tests."], "structure": {"cell": {"a": 4.459, "c": 21.36}, "sites": [["Cs", "3a", 0, 0, 0], ["Be", "6c", 0, 0, 0.1925], ["B", "3b", 0, 0, 0.5], ["O", "9e", 0.3079, 0, 0.5], ["F", "6c", 0, 0, 0.2642]], "relaxed_in": "r²SCAN", "starting_structure": "a measured one from the Crystallography Open Database"}, "values": {"electron_mass_mₑ": 0.52, "electron_masses_by_direction_mₑ": {"in the ab plane": 0.55, "along c": 0.47}, "electron_density_of_states_mass_mₑ": 0.51, "effective_density_of_conduction_states_at_300_K_per_cm3": 9.3e+18, "conduction_bottom_at": "Γ", "distance_to_the_next_conduction_band_eV": 1.76, "hole_mass_mₑ": 3.7, "hole_masses_by_direction_mₑ": {"in the ab plane": 2.5, "along c": "over 50"}, "hole_density_of_states_mass_mₑ": 7.0, "effective_density_of_valence_states_at_300_K_per_cm3": 4.6e+20, "valence_top_at": "near k = (0, 0, 1.17)", "distance_to_the_next_valence_band_eV": 0.0}, "ground_state": {"method": "r²SCAN", "program": "dft", "energy_above_hull_meV_per_atom": 0, "magnetic_order": "none"}, "notes_on_the_results": {"notes": ["Holes, whose edge lies at a point near k = (0, 0, 1.17): 2.47 mₑ in the ab plane and 130 along c, with a harmonic mean of 3.67. Their density-of-states mass, with all bands and valleys, is 6.96 mₑ. At the edge's own wavevector, the next band lies 0.01 eV lower. Among the states within 0.1 eV of the edge, that vertical distance falls to zero."]}, "run_times": {"this_property": ["r²SCAN single point with band energies, 4 runs (9 atoms, 108 k-points): from 6 s (bands at 1 k-point) to 14 s (bands at 109 k-points) on 4 vCPUs (AMD EPYC), summing to 41 s.", "r²SCAN single point with band energies, 2 runs (9 atoms, 108 k-points, bands at 320 k-points): 6 to 8 s each on 16 vCPUs (AMD EPYC).", "BoltzTraP2, band interpolation and Boltzmann transport (9 atoms, 3 bands, 208 irreducible k-points): 4 s on 4 vCPUs (Intel Xeon).", "Together these used 6.7 vCPU-minutes."]}}